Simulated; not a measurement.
{"title": "A matched pair for the selective deposition of Ru: Ru(EtCp)₂, with EtI as the inhibitor, on Cu(111) and on SiOCH", "precursor": "Ru(EtCp)₂ [bis(ethylcyclopentadienyl)ruthenium]", "inhibitor": "EtI [iodoethane]", "co-reactant": "H₂ [hydrogen]", "series": ["Selective deposition: Ru(EtCp)₂ [bis(ethylcyclopentadienyl)ruthenium], after each inhibitor, on two surfaces. The first is bare Cu(111), and the second is methylated amorphous SiO₂ (a model of SiOCH), with 2.8 Si–CH₃ and 1.4 OH per nm²"], "method": "Plane-wave PAW DFT, on periodic slabs. Learned potentials quenched any glass and proposed the poses and paths, and r²SCAN+rVV10 refined the lowest, so it gives the structures, bond lengths and charges. The other functionals' energies are single points on those structures, with hybrids only where the slab has a gap. A lower pose or path may exist, and only a few sorts of first reaction were searched. On a layer those were up to three sorts at what is left of the surface, and one attack on the inhibitor.", "known_errors": "Such calculations failed our test of whether they predict a measured selectivity. A kinetic rule, which we fixed beforehand, turned their energies into a call of growth on one surface, on the other, or with no selectivity. It was right for 22 of 50 published cases (44%), where always saying “no selectivity” is right for 25. Of the 25 selective cases it got 6 and had 3 backwards, and it called 9 of the other 25 selective. Where all the functionals agreed it was right for 19 of 38. On 24 further cases it got 11, as does that same guess. This tests the slabs, the energies and that rule together, and says nothing of any one energy's accuracy. The simpler comparisons of rates that are given here weren't tested themselves, and neither they nor the methods' agreement should be read as a forecast of whether or where a film grows. Each surface is one small, ideal patch, which is taken to stay as it is. A rate is that of the most reactive site that was found, however scarce, so a face with few such sites can seem as reactive as one with many. Steps, grain boundaries, dirt, later reactions, the precursor's decomposition in the gas and the growth of nuclei are left out, so a ratio of first steps' rates isn't a film's selectivity. This method's transition states missed our check against measurements: r²SCAN+rVV10 put 18 of 19, mostly of small molecules on silicon and metals, lower against the gas than experiments do, and was off by 0.38 eV on average (76% of their mean size, or 3.7 decades in a rate at 250 °C), and rev-vdW-DF2 by 0.30 eV (59%). A second check judged r²SCAN+rVV10's mean errors by pass marks that we fixed beforehand. Its measurements are mostly of small molecules, and its desorptions mostly of weakly bound ones, near 200 K. The 55 free-energy barriers to desorption from metals were 22% off, mostly too high, which passes, but is no better than guessing one value for all (rev-vdW-DF2 was 30% off, mostly too low, and misses). Without Au and Ag r²SCAN+rVV10's error is 32%, which would miss. The 31 on bare oxides and graphite were 18% off, which passes (rev-vdW-DF2 was 29% off, and misses). The 20 prefactors of desorption were 1.5 decades off, mostly too high, which only just passes, but is no better than guessing one value for all. The 16 free-energy barriers to a first reaction on metals were 26% off, mostly too low, which misses (rev-vdW-DF2 was 26% off, mostly too low, and misses). The 14 free-energy barriers to a layer's decomposition on metals were 51% off, mostly too high, which misses, and is no better than guessing one value for all (rev-vdW-DF2 was 50% off, and misses). The worst was four times too high, in a perfect layer that left its fragments no free site, and 3 more layers gave no value. The 10 chances that a precursor reacts at a collision were 4.2 decades off, too high in 8, which misses, and is no better than guessing one value for all (rev-vdW-DF2 was 4.0 decades off, too high in 8, and misses). About half of those references are our estimates from the dose that saturates a face, whereas the calculation is for its best site. The 12 chances that H₂ or CH₄ reacts at a collision with a metal were 1.6 decades off, too high in 12, which passes (rev-vdW-DF2 was 1.0 decades off, too high in 10, and passes). The 43 full layers' densities were 27% off, which misses. On metals the outcome was right for 42 of 43 molecules that react on heating, and 18 of 27 that leave whole, which misses. Another 5 of its slowest cases hadn't ended. No rate was checked for a precursor of Mo, Ru or Hf, on a native oxide, or for any precursor on a layer. The SiOCH slab may not be in its lowest form. ", "definitions": "Energies are electronic ones, in eV, with no zero-point term. A binding energy, a top and a reaction energy count from the surface and the molecule apart, and are negative where they lie lower. A reaction's top is its highest saddle, or what stands in for one, and its products may lie higher still. Its barrier is that top above the whole molecule's bound state, as it's given. No barrier was searched between that state and the gas or a path's start, so the desorption barrier is taken as the binding's size. A reaction's values are those of the site where its path was followed, and its product may lie lower at another. A table of the fastest reaction's rates takes each method's own fastest at each temperature. But on a layer each reaction's way in from the gas was followed too, and gives the top where it's the harder step. A layer's loss counts from the intact layer, with any co-reactant apart. It's that of one of the better-held molecules, so a weaker one may go sooner, and the last ones later. A method that has no value for it is given r²SCAN+rVV10's in the fates. Those and the uptakes are a freshly dosed layer's, before any co-reactant. A star marks what is bound to the surface, and ·H a molecule or ligand that has taken up a hydrogen.", "rates": {"about": "Rates are by transition-state theory, from each named method's energies on r²SCAN+rVV10's structures, with a value for each temperature. The spread is the range of the methods' logarithms. rev-vdW-DF2 and optB88-vdW are close kin, so their agreement shows little. Gases are ideal, with their translation, rigid rotation, symmetry number and spin. Calculated vibrations are r²SCAN+rVV10's harmonic ones, of the whole molecule and of the surface's light atoms that it engages. A small imaginary one counts as real, and any under 50 cm⁻¹ is raised to that. Estimated vibrations come from a rule of ours, which turns a gas's rigid motions into soft vibrations and is fitted to calculated ones, so their prefactors are only typical ones. On 919 calculated states, most of them outside that fit, it misses the free energy's thermal part by 12% on average (about 13-fold in a rate at 280 °C), and by far more with bulky ligands, so it's shifted to match a like calculated state where there is one. For a bulky precursor that is bonded or reacting on an insulator's layer, that shift instead comes from fits of ours to how tightly its structure is held, made on about 4,000 calculated states. With each face left out in turn, they miss those states' thermal part by 5% on average (about threefold in a rate at 250 °C). They're less sure in the most crowded states, and at a top that is no saddle. On a conductor's layer the same fits are used, and are less sure, since they were made on insulators. They're corrected there by half of their mean miss on the clean face, for that precursor or else for others. Every site is taken to cover 0.2 nm², to match the calculated one, to ignore its neighbours and to trap each molecule that strikes it while it's empty. Desorption follows from that by detailed balance. “At once” marks a constant over kT/h, about 10¹³ s⁻¹, where this theory fails and no spread is given. A reaction's rate is how fast an unreacted site is converted for good, if that were its only reaction. A product can fall back until its by-product leaves, or until a further step uses it up, which is assumed to take a second. Only the time that a site spends unreacted is counted, so a rate can exceed that step's. A layer's group that leaves as a molecule counts as lost only once it's in the gas. An H atom that splits off an arriving molecule on a metal is assumed not to return. The rate includes the wait for a molecule, so it can't exceed the collisions, and methods that all reach that limit may still differ on the barrier. Tunnelling, other conformers and a weakly bound molecule's free gliding are left out, so the spread isn't the whole error. These are single steps on an ideal face, and not rates of growth.", "celsius": [150, 250, 350], "pressures_Pa": {"precursor": 10, "inhibitor": 100, "co-reactant": 100}}, "surfaces": {"Cu(111)": {"is": "bare Cu(111)", "work_function_eV": {"r²SCAN+rVV10": 4.93}}, "SiOCH": {"is": "methylated amorphous SiO₂ (a model of SiOCH), with 2.8 Si–CH₃ and 1.4 OH per nm²", "note": "This is one patch of 1.5 nm² of one glass, whose sites differ from each other and from other patches'. It has strained small rings, and hollows about 5 Å deep. Its methyls are all on top, where a real low-k film also has them inside, and often pores.", "slab's_band_edges_from_the_vacuum_eV": {"r²SCAN+rVV10": {"highest_filled": -7.73, "lowest_empty": -1.43}, "HSE06-D3(BJ)": {"highest_filled": -8.57, "lowest_empty": -1.24}}}}, "precursor_on_the_clean_surfaces": {"Cu(111)": {"cell": "0.88 nm², 64 atoms before the gas, 4×4 k-points and 510 eV", "whole_molecule": {"held_by": "no bond or hydrogen bond, going by distances", "shortest_distances_Å": {"its H to the face's Cu": 2.29}, "bader_charge_of_the_bound_molecule_e": -0.06, "binding_energy_eV": {"r²SCAN+rVV10": -1.11, "rev-vdW-DF2": -0.88, "optB88-vdW": -1.16, "spread": "0.28 eV (25%)"}, "vibrations": "calculated", "desorption": {"log10_prefactor_per_second_at_250_C": 16.8, "log10_rate_constant_per_second": {"r²SCAN+rVV10": [4.1, 6.6, 8.2], "rev-vdW-DF2": [6.8, 8.8, 10.0], "optB88-vdW": [3.6, 6.1, 7.8], "spread": [3.2, 2.7, 2.2]}}}, "fastest_reaction_by_r²SCAN+rVV10_at_250_C": {"equation": "Ru(EtCp)₂ → C₁₄H₁₇Ru* + H*, by C–H scission", "doubts": ["Some of these results are doubtful; see the notes after them."], "sort": "scission of one of its C–H bonds", "lengths_at_its_top_Å": {"C–H, parting": 1.61}, "bader_charge_of_the_gas's_atoms_at_its_end_e": -0.65, "barrier_eV": {"r²SCAN+rVV10": 1.07, "rev-vdW-DF2": 1.22, "optB88-vdW": 1.33, "spread": "0.26 eV (24%)"}, "top_eV": {"r²SCAN+rVV10": -0.04, "rev-vdW-DF2": 0.34, "optB88-vdW": 0.17, "spread": "0.38 eV"}, "reaction_energy_eV": {"r²SCAN+rVV10": -1.02, "rev-vdW-DF2": -0.47, "optB88-vdW": -0.62, "spread": "0.55 eV (54%)"}, "vibrations": "calculated and estimated", "log10_prefactor_per_second_at_250_C": 12.4, "notes_on_the_results": {"doubts": ["By r²SCAN+rVV10 at 250 °C its H could return within a second, so its rate holds only if that H is carried off.", "On its path the molecule comes near its periodic image, so the values include that contact."]}}, "log10_rate_of_the_fastest_reaction_per_site_per_second": {"r²SCAN+rVV10": [1.4, 1.3, 1.0], "rev-vdW-DF2": [-2.8, -2.4, -2.1], "optB88-vdW": [-1.5, -0.8, -0.7], "spread": [4.2, 3.7, 3.1]}, "other_reactions": [{"equation": "Ru(EtCp)₂ → Ru(EtCp)* + EtCp*", "doubts": ["Its top is the highest structure on the lowest way through all that DFT's search calculated, and may be no true saddle.", "Some of these results are doubtful; see the notes after them."], "r²SCAN+rVV10": {"reaction_energy_eV": -0.8}, "notes_on_the_results": {"doubts": ["At 250 °C its product mostly falls back.", "On its path the molecule comes near its periodic image, so the values include that contact."]}}]}, "SiOCH": {"cell": "1.45 nm², 109 atoms before the gas, 1×1 k-points and 540 eV", "whole_molecule": {"held_by": "no bond or hydrogen bond, going by distances", "shortest_distances_Å": {"its C to the face's H": 2.1}, "bader_charge_of_the_bound_molecule_e": 0.03, "binding_energy_eV": {"r²SCAN+rVV10": -0.84, "rev-vdW-DF2": -0.77, "optB88-vdW": -1.1, "HSE06-D3(BJ)": -0.97, "ωB97M-V": -0.9, "spread": "0.33 eV (39%)"}, "vibrations": "calculated", "desorption": {"log10_prefactor_per_second_at_250_C": 17.3, "log10_rate_constant_per_second": {"r²SCAN+rVV10": [8.6, 10.3, 11.4], "rev-vdW-DF2": [9.3, 10.9, 11.9], "optB88-vdW": [5.5, 7.8, 9.3], "HSE06-D3(BJ)": [7.0, 9.0, 10.3], "ωB97M-V": [7.8, 9.6, 10.8], "spread": [3.8, 3.1, 2.6]}}}, "fastest_reaction_by_r²SCAN+rVV10_at_250_C": {"equation": "O–H* + Ru(EtCp)₂ → O–Ru(EtCp)* + EtCpH", "doubts": ["Some of these results are doubtful; see the notes after them."], "sort": "exchange of its EtCp with the face's O–H", "lengths_at_its_top_Å": {"O–H, parting": 1.24, "H–C, forming": 1.35, "Ru–O, forming": 2.17}, "barrier_eV": {"r²SCAN+rVV10": 2.02, "rev-vdW-DF2": 1.98, "optB88-vdW": 1.91, "HSE06-D3(BJ)": 2.21, "ωB97M-V": 2.35, "spread": "0.44 eV (22%)"}, "top_eV": {"r²SCAN+rVV10": 1.18, "rev-vdW-DF2": 1.2, "optB88-vdW": 0.81, "HSE06-D3(BJ)": 1.24, "ωB97M-V": 1.44, "spread": "0.63 eV (53%)"}, "reaction_energy_with_the_by_product_in_the_gas_eV": {"r²SCAN+rVV10": 1.98, "rev-vdW-DF2": 1.89, "optB88-vdW": 1.57, "HSE06-D3(BJ)": 1.96, "ωB97M-V": 2.02, "spread": "0.45 eV (23%)"}, "desorption_barrier_of_the_by_product_eV": {"r²SCAN+rVV10": 1.73, "rev-vdW-DF2": 1.62, "optB88-vdW": 1.71, "HSE06-D3(BJ)": 1.57, "ωB97M-V": 1.57, "spread": "0.16 eV (9%)"}, "vibrations": "calculated", "log10_prefactor_per_second_at_250_C": 12.2, "notes_on_the_results": {"doubts": ["A stretch of its way has no located saddle, and a higher one may lie there."]}}, "log10_rate_of_the_fastest_reaction_per_site_per_second": {"r²SCAN+rVV10": [-18.6, -14.5, -11.5], "rev-vdW-DF2": [-17.8, -13.6, -10.9], "optB88-vdW": [-13.9, -10.6, -8.3], "HSE06-D3(BJ)": [-18.7, -14.3, -11.4], "ωB97M-V": [-19.5, -15.1, -12.5], "spread": [5.6, 4.5, 4.2]}}}, "inhibitor_on_the_clean_surfaces": {"Cu(111)": {"cell": "0.88 nm², 64 atoms before the gas, 4×4 k-points and 510 eV", "whole_molecule": {"held_by": "2 bonds between its I and the face's Cu", "shortest_distances_Å": {"its I to the face's Cu": 2.72}, "bader_charge_of_the_bound_molecule_e": 0.09, "binding_energy_eV": {"r²SCAN+rVV10": -0.87, "rev-vdW-DF2": -0.66, "optB88-vdW": -0.7, "spread": "0.21 eV (24%)"}, "vibrations": "calculated", "desorption": {"log10_prefactor_per_second_at_250_C": 16.0, "log10_rate_constant_per_second": {"r²SCAN+rVV10": [6.7, 8.5, 9.7], "rev-vdW-DF2": [9.2, 10.5, 11.4], "optB88-vdW": [8.7, 10.1, 11.1], "spread": [2.5, 2.0, 1.7]}}}, "fastest_reaction_by_r²SCAN+rVV10_at_250_C": {"equation": "EtI → I* + C₂H₅*", "sort": "scission of its C–I bond", "lengths_at_its_top_Å": {"C–I, parting": 2.71}, "bader_charge_of_the_gas's_atoms_at_its_end_e": -0.65, "barrier_eV": {"r²SCAN+rVV10": 0.26, "rev-vdW-DF2": 0.34, "optB88-vdW": 0.33, "spread": "0.08 eV (31%)"}, "top_eV": {"r²SCAN+rVV10": -0.61, "rev-vdW-DF2": -0.32, "optB88-vdW": -0.37, "spread": "0.29 eV (48%)"}, "reaction_energy_eV": {"r²SCAN+rVV10": -1.85, "rev-vdW-DF2": -1.29, "optB88-vdW": -1.28, "spread": "0.57 eV (31%)"}, "vibrations": "calculated", "log10_prefactor_per_second_at_250_C": 13.7}, "log10_rate_of_the_fastest_reaction_per_site_per_second": {"r²SCAN+rVV10": [5.3, 5.2, 3.6], "rev-vdW-DF2": [3.9, 1.0, -0.9], "optB88-vdW": [3.8, 0.9, -1.0], "spread": [1.5, 4.3, 4.6]}, "other_reactions": [{"equation": "EtI → C₂H₄I* + H*, by C–H scission", "doubts": ["Some of these results are doubtful; see the notes after them."], "r²SCAN+rVV10": {"reaction_energy_eV": -0.34}, "notes_on_the_results": {"doubts": ["Another proposed path, which might be lower, came to nothing in DFT.", "Its reaction energy is that of a lower form of the product, to which no way was calculated."]}}]}, "SiOCH": {"cell": "1.45 nm², 109 atoms before the gas, 1×1 k-points and 540 eV", "whole_molecule": {"held_by": "1 hydrogen bond between its I and the face's H", "shortest_distances_Å": {"its I to the face's H": 2.67}, "bader_charge_of_the_bound_molecule_e": 0.04, "binding_energy_eV": {"r²SCAN+rVV10": -0.54, "rev-vdW-DF2": -0.53, "optB88-vdW": -0.73, "HSE06-D3(BJ)": -0.7, "ωB97M-V": -0.58, "spread": "0.20 eV (37%)"}, "vibrations": "calculated", "desorption": {"log10_prefactor_per_second_at_250_C": 16.5, "log10_rate_constant_per_second": {"r²SCAN+rVV10": [11.4, 12.4, 13.1], "rev-vdW-DF2": [11.6, 12.5, "at once"], "optB88-vdW": [9.2, 10.6, 11.5], "HSE06-D3(BJ)": [9.6, 10.9, 11.8], "ωB97M-V": [10.9, 12.0, 12.7], "spread": [2.4, 1.9, null]}}}, "fastest_reaction_by_r²SCAN+rVV10_at_250_C": {"equation": "O–H* + EtI → O–C₂H₅* + HI", "sort": "exchange of its I with the face's O–H", "lengths_at_its_top_Å": {"O–H, parting": 1.0, "C–I, parting": 3.28, "H–I, forming": 2.28, "C–O, forming": 2.32}, "barrier_eV": {"r²SCAN+rVV10": 2.09, "rev-vdW-DF2": 2.01, "optB88-vdW": 2.06, "HSE06-D3(BJ)": 2.35, "spread": "0.34 eV (16%)"}, "top_eV": {"r²SCAN+rVV10": 1.55, "rev-vdW-DF2": 1.48, "optB88-vdW": 1.33, "HSE06-D3(BJ)": 1.65, "spread": "0.32 eV (21%)"}, "reaction_energy_with_the_by_product_in_the_gas_eV": {"r²SCAN+rVV10": 0.25, "rev-vdW-DF2": 0.23, "optB88-vdW": 0.14, "HSE06-D3(BJ)": 0.23, "spread": "0.11 eV (44%)"}, "desorption_barrier_of_the_by_product_eV": {"r²SCAN+rVV10": 0.3, "rev-vdW-DF2": 0.29, "optB88-vdW": 0.34, "HSE06-D3(BJ)": 0.35, "spread": "0.06 eV (20%)"}, "vibrations": "calculated", "log10_prefactor_per_second_at_250_C": 13.0}, "log10_rate_of_the_fastest_reaction_per_site_per_second": {"r²SCAN+rVV10": [-17.1, -13.5, -11.1], "rev-vdW-DF2": [-16.2, -12.8, -10.5], "optB88-vdW": [-14.5, -11.4, -9.3], "HSE06-D3(BJ)": [-18.3, -14.5, -11.9], "spread": [3.8, 3.1, 2.6]}}}, "inhibitor_layers": {"Cu(111)": {"form": "a layer of C₂H₅ and I from EtI, held by C–Cu bonds (EtI → C₂H₅* + I*)", "molecules_in_the_cell": 4, "molecules_per_nm2": 2.7, "height_Å": 3.8, "bonds_to_the_face_of_its_largest_fragment": {"C–Cu": {"for_each_molecule": 3.0, "mean_Å": 2.26}}, "share_of_the_face_hidden_from_above": 0.83, "widest_opening_from_above_Å": 1.5, "widest_opening_with_one_missing_Å": 5.1, "energy_of_adding_the_first_eV": {"r²SCAN+rVV10": -1.86, "rev-vdW-DF2": -1.28, "optB88-vdW": -1.25, "spread": "0.61 eV (33%)"}, "loss_by_heat": {"equation": "C₂H₅* → C₂H₄ + H*", "top_eV": {"r²SCAN+rVV10": 0.78, "rev-vdW-DF2": 0.77, "optB88-vdW": 0.82, "spread": "0.05 eV (6%)"}, "reaction_energy_with_the_by_product_in_the_gas_eV": {"r²SCAN+rVV10": 0.95, "rev-vdW-DF2": 0.73, "optB88-vdW": 0.74, "spread": "0.22 eV (23%)"}, "vibrations": "calculated", "log10_rate_per_molecule_per_second": {"r²SCAN+rVV10": [5.0, 6.5, 7.5], "rev-vdW-DF2": [5.1, 6.5, 7.6], "optB88-vdW": [4.5, 6.1, 7.2], "spread": [0.6, 0.4, 0.4]}}, "loss_by_H₂": {"equation": "C₂H₅* + H₂ → C₂H₆ + H*", "top_eV": {"r²SCAN+rVV10": 0.5, "rev-vdW-DF2": 0.68, "optB88-vdW": 0.78, "spread": "0.28 eV (56%)"}, "reaction_energy_with_the_by_product_in_the_gas_eV": {"r²SCAN+rVV10": -0.98, "rev-vdW-DF2": -0.98, "optB88-vdW": -0.91, "spread": "0.07 eV (7%)"}, "vibrations": "calculated", "log10_rate_per_molecule_per_second": {"r²SCAN+rVV10": [-1.4, -0.4, 0.4], "rev-vdW-DF2": [-3.6, -2.1, -1.1], "optB88-vdW": [-4.8, -3.1, -1.9], "spread": [3.4, 2.7, 2.3]}}}, "SiOCH": {"no_layer": "No layer was built, since by r²SCAN+rVV10 the whole molecule leaves within a second even at 100 °C, and no reaction that was found would leave a lasting product within an hour at 1 kPa and up to 400 °C."}}, "precursor_on_a_full_layer": {"Cu(111)": {"note": "These take the layer as given, though r²SCAN+rVV10 doesn't show it to stay at 150 or 250 or 350 °C.", "cell": "1.48 nm², with 140 atoms in the slab and its layer, 2×2 k-points and a cutoff of 510 eV", "whole_molecule": {"held_by": "no bond or hydrogen bond, going by distances", "shortest_distances_Å": {"its H to an inhibitor's I": 3.04}, "height_of_its_Ru_above_the_undisturbed_layer's_highest_heavy_atom_Å": 3.6, "bader_charge_of_the_bound_molecule_e": -0.03, "binding_energy_eV": {"r²SCAN+rVV10": -0.73, "rev-vdW-DF2": -0.65, "optB88-vdW": -0.88, "spread": "0.23 eV (32%)"}, "vibrations": "estimated", "desorption": {"log10_prefactor_per_second_at_250_C": 18.2, "log10_rate_constant_per_second": {"r²SCAN+rVV10": [10.9, 12.3, "at once"], "rev-vdW-DF2": [11.9, "at once", "at once"], "optB88-vdW": [9.1, 10.9, 12.0], "spread": [2.8, null, null]}}}, "fastest_reaction_by_r²SCAN+rVV10_at_250_C": {"equation": "Ru(EtCp)₂ → C₁₄H₁₇Ru* + H*, by C–H scission", "doubts": ["Some of these results are doubtful; see the notes after them."], "sort": "scission of one of its C–H bonds", "lengths_at_its_top_Å": {"C–H, parting": 1.81}, "barrier_eV": {"r²SCAN+rVV10": 1.78, "rev-vdW-DF2": 1.93, "optB88-vdW": 2.0, "spread": "0.22 eV (12%)"}, "reaction_energy_eV": {"r²SCAN+rVV10": 0.7, "rev-vdW-DF2": 0.98, "optB88-vdW": 0.78, "spread": "0.28 eV (40%)"}, "vibrations": "estimated", "log10_prefactor_per_second_at_250_C": 12.8, "notes_on_the_results": {"doubts": ["By r²SCAN+rVV10 at 250 °C its H could return within a second, so its rate holds only if that H is carried off."]}}, "log10_rate_of_the_fastest_reaction_per_site_per_second": {"r²SCAN+rVV10": [-13.0, -10.9, -9.3], "rev-vdW-DF2": [-15.7, -13.0, -11.2], "optB88-vdW": [-13.7, -11.4, -9.8], "spread": [2.7, 2.1, 1.9]}, "other_reactions": [{"equation": "[I]* + Ru(EtCp)₂ → EtCp* + [I]Ru(EtCp), where the inhibitor's group is in square brackets", "r²SCAN+rVV10": {"reaction_energy_with_the_by_product_in_the_gas_eV": 3.25}, "notes_on_the_results": {"doubts": ["It rises to its products, with no saddle.", "In the learned potential its products didn't keep the equation's bonds while they lay together on the surface, so only their energy apart is given."]}}]}}, "precursor_on_a_layer_with_one_molecule_missing": {"Cu(111)": {"note": "These take the layer as given, though r²SCAN+rVV10 doesn't show it to stay at 150 or 250 or 350 °C.", "cell": "1.48 nm², with 132 atoms in the slab and its layer, 2×2 k-points and a cutoff of 510 eV", "whole_molecule": {"held_by": "no bond or hydrogen bond, going by distances", "shortest_distances_Å": {"its C to the face's Cu": 2.59}, "height_of_its_Ru_above_the_undisturbed_layer's_highest_heavy_atom_Å": 1.9, "bader_charge_of_the_bound_molecule_e": 0.01, "binding_energy_eV": {"r²SCAN+rVV10": -1.12, "rev-vdW-DF2": -0.93, "optB88-vdW": -1.23, "spread": "0.30 eV (27%)"}, "vibrations": "estimated", "desorption": {"log10_prefactor_per_second_at_250_C": 18.2, "log10_rate_constant_per_second": {"r²SCAN+rVV10": [6.2, 8.6, 10.1], "rev-vdW-DF2": [8.5, 10.4, 11.6], "optB88-vdW": [4.9, 7.5, 9.2], "spread": [3.6, 2.9, 2.4]}}}, "fastest_reaction_by_r²SCAN+rVV10_at_250_C": {"equation": "Ru(EtCp)₂ → C₁₄H₁₇Ru* + H*, by C–H scission", "doubts": ["Some of these results are doubtful; see the notes after them."], "sort": "scission of one of its C–H bonds", "lengths_at_its_top_Å": {"C–H, parting": 1.66}, "barrier_eV": {"r²SCAN+rVV10": 1.1, "rev-vdW-DF2": 1.14, "optB88-vdW": 1.25, "spread": "0.15 eV (14%)"}, "top_eV": {"r²SCAN+rVV10": -0.02, "rev-vdW-DF2": 0.21, "optB88-vdW": 0.01, "spread": "0.23 eV"}, "reaction_energy_eV": {"r²SCAN+rVV10": -0.87, "rev-vdW-DF2": -0.51, "optB88-vdW": -0.73, "spread": "0.36 eV (41%)"}, "vibrations": "estimated", "log10_prefactor_per_second_at_250_C": 13.8, "notes_on_the_results": {"doubts": ["By r²SCAN+rVV10 at 250 °C its H could return within a second, so its rate holds only if that H is carried off.", "Its saddle wasn't followed down to the reactants and the products."]}}, "log10_rate_of_the_fastest_reaction_per_site_per_second": {"r²SCAN+rVV10": [0.9, 0.6, 0.4], "rev-vdW-DF2": [-1.9, -1.7, -1.5], "optB88-vdW": [0.4, 0.2, 0.1], "spread": [2.8, 2.3, 1.9]}, "other_reactions": [{"equation": "Ru(EtCp)₂ → Ru(EtCp)* + EtCp*", "doubts": ["Some of these results are doubtful; see the notes after them."], "r²SCAN+rVV10": {"reaction_energy_eV": -0.3}, "notes_on_the_results": {"doubts": ["Its saddle wasn't followed down to the reactants and the products.", "The search moved inhibitors by up to 2.4 Å across the face, and the energies include that. No barrier to those moves was calculated, so the layer may block more than this shows."]}}, {"equation": "[I]* + Ru(EtCp)₂ → EtCp* + [I]Ru(EtCp), where the inhibitor's group is in square brackets", "doubts": ["Some of these results are doubtful; see the notes after them."], "r²SCAN+rVV10": {"top_eV": 1.11, "reaction_energy_with_the_by_product_in_the_gas_eV": 2.55}, "notes_on_the_results": {"doubts": ["Its saddle wasn't followed down to the reactants and the products.", "In the learned potential its products didn't keep the equation's bonds while they lay together on the surface, so only their energy apart is given."]}}]}}, "comparison": {"about": "These are calculated steps on ideal slabs, and no forecast of whether or where a film grows, even where the methods agree. A rule that we built on such steps called 22 of 50 published cases of selective deposition rightly (44%), where always saying “no selectivity” gets 25. What follows comes from the same states as the rates above. The precursor's uptake is how often an empty site gains it for at least a second. Where the bound molecule stays that long, every collision is assumed to count, less any that a calculated saddle before that state turns back. Otherwise it's the collisions times the chance of its likeliest reaction that leaves its central atom there. It has a range where a product can fall back or carry that atom off, or where the whole molecule, if it ignored its neighbours, would fill most sites but leaves within a second, as the further step that uses that state up takes a second or no time. Where r²SCAN+rVV10 has a by-product leave within that second, its calculated exit is the further step, and gives no range. By our own criterion the inhibitor stays where a lone molecule takes the layer's form within 100 s at 100 Pa, and then can't return to the gas within a second. A form that loses an H to a metal, or an acidic one to a bare metallic nitride's N or a metal's adsorbed O (whose hop to the metal is assumed), stays instead unless it's over 0.2 eV uphill in free energy, with that H adsorbed or gone as H₂ at 0.1 Pa, and always where we lack the H's energy. The layer is then taken to be complete, unless heat removes one of its molecules, or takes one over the top of a scission on a metal (other than a β hydrogen's), within a second, which may only thin it, and the precursor then has no rate. Nor has it where a form that wouldn't last crosses such a top, or loses one of two fragments other than H, sooner than it returns to the gas. Otherwise, where no form stays the surface is taken to be clean, though a few molecules may still break there, and where only another form does, whose layer wasn't calculated, the precursor has no rate. A layer is full by our own cut-off on what a further molecule gains, and a missing molecule's site is as it was before the inhibitor came. Further bonds, cross-links and reactions of a molecule's leftover ligands are left out, and only a few sorts of loss were searched. A form that has given off a by-product is assumed not to return, though on a hydroxylated oxide it might, by taking a neighbouring OH's proton.", "the_inhibitor's_fate": {"Cu(111)": {"r²SCAN+rVV10": ["thins or decomposes", "thins or decomposes", "thins or decomposes"], "rev-vdW-DF2": ["thins or decomposes", "thins or decomposes", "thins or decomposes"], "optB88-vdW": ["thins or decomposes", "thins or decomposes", "thins or decomposes"]}, "SiOCH": {"r²SCAN+rVV10": ["reacts too slowly to stay", "reacts too slowly to stay", "reacts too slowly to stay"], "rev-vdW-DF2": ["reacts too slowly to stay", "reacts too slowly to stay", "reacts too slowly to stay"], "optB88-vdW": ["reacts too slowly to stay", "reacts too slowly to stay", "reacts too slowly to stay"], "HSE06-D3(BJ)": ["reacts too slowly to stay", "reacts too slowly to stay", "reacts too slowly to stay"]}}, "log10_of_the_precursor's_uptake_on_Cu(111)_over_that_on_SiOCH": {"without the inhibitor": {"r²SCAN+rVV10": ["16.4 to 22.8", 15.8, 12.6], "rev-vdW-DF2": ["12.1 to 15.0", 11.2, 8.9], "optB88-vdW": ["9.4 to 18.1", 9.8, 7.6], "spread": [7.8, 6.0, 5.0]}}, "at_250_C": {"the inhibitor": "By r²SCAN+rVV10, on Cu(111) the inhibitor thins or decomposes, and on SiOCH it reacts too slowly to stay. On Cu(111) heat removes a better-held molecule of the layer in about 10^-6 s (C₂H₅* → C₂H₄ + H*, +0.9 eV). What that leaves can differ from the calculated gap. On Cu(111) H₂ removes a better-held molecule of the layer in about 10^0 s (C₂H₅* + H₂ → C₂H₆ + H*, -1.0 eV). What that leaves can differ from the calculated gap.", "without the inhibitor": "By r²SCAN+rVV10, on Cu(111) the precursor is taken up by reacting (Ru(EtCp)₂ → C₁₄H₁₇Ru* + H*, by C–H scission), at about 10^1 s⁻¹. On Cu(111) that holds only if the H that it loses doesn't return. On SiOCH the precursor is taken up by reacting (O–H* + Ru(EtCp)₂ → O–Ru(EtCp)* + EtCpH), at under 10^-10 s⁻¹. On SiOCH part of that reaction's way has no calculated top, so the rate may be too high. Its calculated uptake is at least tenfold faster on Cu(111) by all 3 methods."}}, "run_times": {"about": "Measured hours of all the calculations that this pair draws on, most of which other records share. A card is a GPU.", "programs": ["dft", "dft", "PET-MAD-S 1.6.0", "simple-dftd3 1.7"], "r²SCAN+rVV10": {"core_hours": 1704.72, "card_hours": 0.04}, "rev-vdW-DF2": {"core_hours": 154.03}, "optB88-vdW": {"core_hours": 163.13}, "HSE06-D3(BJ)": {"core_hours": 4.64, "card_hours": 0.03}, "ωB97M-V": {"core_hours": 2.76, "card_hours": 0.09}, "searches, and other runs": {"core_hours": 412.76, "card_hours": 0.2}}}